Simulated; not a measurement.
{"formula": "Hf2Co3Si", "space_group": "P6_3/mmc", "property": "orbital make-up of the electronic states", "method": {"name": "r²SCAN, with Löwdin's projections of the states", "program": "our DFT code", "known_error": "In our tests on 61 crystals, our DFT code and VASP agreed within 0.05 eV on a centre and 1 point on a share nine times in ten, but another choice of orbitals often changes a share by 10 to 60% of itself, and typically moves a centre by 0.1 eV, or by 0.3 for an early metal's d and 0.7 for a metal's p."}, "notes": ["Our DFT code projects the states on free atoms' orbitals, made orthogonal by Löwdin's method, and our own script averages over energy, so counts and shares are approximate.", "A shell's centre is the mean energy of the middle 80% of its filled states, over all its element's atoms, and its marks are the means around their 10% and 90% points. Its count includes its share of the bonds, so a formally empty shell has one too.", "Energies are from the Fermi level, and states are counted down to −12 eV, or −17 for Hf 5d and Si 3p. A shell may have gaps between its marks, so its centre is a mean and needn't be a level. Weight in a distant band can pull a mark far out, and the centre too.", "Densities of states are of both spins, and are converged to about 5%, except beside narrow peaks and in dips. Those at the Fermi level are averaged over about 0.1 eV, so beside a steep edge they take in its tail.", "The rest of the states lies in shells that aren't named, such as most elements' outer s, or in no orbital, as between the atoms. Most metals' empty p shells aren't projected on, so their neighbours' counts and shares take in part of that weight.", "These states are calculated without spin–orbit coupling, which would split Hf 5d.", "The remaining notes are on the crystal's structure and ground state.", "r²SCAN puts the magnetic metals Cr, Fe and Co too low in energy beside many of their compounds, so one that has been made can seem unstable, most of all where that element is among its competing phases."], "structure": {"cell": {"a": 4.963, "c": 7.511}, "sites": [["Hf", "4f", "1/3", "2/3", 0.06], ["Co", "6h", 0.8315, 0.663, 0.25], ["Si", "2a", 0, 0, 0]], "relaxed_in": "r²SCAN", "starting_structure": "a calculated one from the Open Quantum Materials Database"}, "values": {"filled_shells": {"Hf 5d": {"electrons_per_atom": 3.2, "centre_eV": -2.74, "lower_mark_eV": -5.7, "upper_mark_eV": -0.8}, "Co 3d": {"electrons_per_atom": 7.9, "centre_eV": -1.87, "lower_mark_eV": -3.6, "upper_mark_eV": -0.5}, "Si 3p": {"electrons_per_atom": 3.1, "centre_eV": -4.18, "lower_mark_eV": -6.4, "upper_mark_eV": -1.2}}, "states_at_the_fermi_level_per_eV_per_atom": 0.73, "mean_states_per_eV_per_atom_in_ranges_from_the_fermi_level": {"−1.5 to 0 eV": 1.18, "−0.3 to 0 eV": 0.87, "0 to 0.3 eV": 0.58, "0 to 1.5 eV": 0.89}, "shares_at_the_fermi_level_percent": {"Co 3d": 56, "Hf 5d": 23, "Si 3p": 8, "the rest": 13}, "states_at_the_fermi_level_per_eV_per_atom_of_its_element": {"Hf 5d": 0.51, "Co 3d": 0.83, "Si 3p": 0.35}}, "ground_state": {"method": "r²SCAN", "program": "our DFT code", "energy_above_hull_meV_per_atom": 41, "magnetic_order": "none"}, "notes_on_the_results": {"notes": ["Within 1.5 eV of the Fermi level the density of states, per eV and atom and averaged over about 0.1 eV, is highest (2.18) at −0.65 eV. It stays above half of that from −0.88 to −0.43 eV. Within 1.5 eV of the Fermi level it is lowest (0.44) at +0.35 eV."]}, "run_times": {"this_property": ["Our DFT code, r²SCAN single point with density of states (12 atoms, 320 k-points, 2,025-point k-mesh for the density of states): 26 s on 16 vCPUs (AMD EPYC)."]}}